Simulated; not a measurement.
{"formula": "TlReCl6", "space_group": "R-3", "property": "electric field gradients and quadrupole couplings", "method": {"name": "r²SCAN+rVV10", "program": "dft", "known_error": "In our tests on 74 crystals, none a known magnet or with a U, 83 quadrupole couplings lay typically 10% from the measured ones, but small ones can be far off, and in four salts with nearly degenerate d orbitals Fe's Mössbauer splittings were mostly 1.6 to 3 times too large."}, "notes": ["The gradients are for atoms at rest. Vzz is the tensor's principal value of largest size. A coupling is the size of eQVzz/h, for the isotope's tabulated quadrupole moment Q (Stone, IAEA, INDC(NDS)-0833, 2021). The gradients are calculated with harder PAW data than usual, which can change the gradients at elements other than Re by about a tenth.", "Spin–orbit coupling is left out, which can move the gradients at and beside Tl and Re. In our tests it moved some heavy elements' by next to nothing, and Bi's in Bi₂Se₃ by over half.", "The gradients are those of the magnetic state, whose order, uneven filling of the orbitals or slight distortion can give a site a gradient or an asymmetry that the structure's symmetry forbids. Where it makes a site's atoms differ, the largest is given. An NQR line leaves out the hyperfine field of that order, which would split it.", "The remaining notes are on the crystal's structure and ground state.", "Without a U, r²SCAN+rVV10 can turn an insulating oxide or halide with moments into a metal.", "The magnetic orders were compared without spin–orbit coupling, which is strong on Re, and can change which is lowest.", "r²SCAN+rVV10 can give a metal moments that are too large, or that the real one lacks, and can choose the wrong order."], "caution": "Some of these results are doubtful; see the notes after them.", "values": {"sites": {"Tl": {"Vzz_1e21_V_per_m2": -5.28, "asymmetry": 0.0}, "Re": {"Vzz_1e21_V_per_m2": -3.37, "asymmetry": 0.0, "Vzz_axis": "along c", "isotope": "187Re", "quadrupole_coupling_size_MHz": 158, "highest_NQR_line_MHz": 47.4}, "Cl": {"Vzz_1e21_V_per_m2": 13.3, "asymmetry": 0.12, "isotope": "35Cl", "quadrupole_coupling_size_MHz": 26.2, "highest_NQR_line_MHz": 13.1}}}, "structure": {"cell": {"a": 9.135, "c": 8.219}, "sites": [["Tl", "3a", 0, 0, 0], ["Re", "3b", 0, 0, 0.5], ["Cl", "18f", 0.0529, 0.2267, 0.6649]], "relaxed_in": "r²SCAN+rVV10", "starting_structure": "a calculated one, made by putting other elements into a structure from the Materials Project or the Crystallography Open Database and relaxing it with the learned potential PET-OMat"}, "ground_state": {"method": "r²SCAN+rVV10", "program": "dft", "energy_above_hull_meV_per_atom": 9, "magnetic_order": "ferromagnetic"}, "notes_on_the_results": {"notes": ["By Löwdin's projections, Re's d orbitals hold 5.23 electrons, and dxy + dx²−y² − (dxz + dyz)/2 − dz² is −0.04, with z along the axis of Vzz. These counts move charge from anions to cations, so they compare only between sites with like neighbours, and to about 0.03 electron. A positive imbalance makes Vzz more positive, but uneven p orbitals, which aren't counted, often outweigh it.", "At Tl and Cl, a coarser mesh of k-points may change the gradient by up to a quarter, or by 0.04 × 10²¹ V/m² where it is small.", "The remaining notes are on the crystal's structure and ground state.", "The crystal's strongest bonds, judged by their lengths, formed chains before its relaxation, and now form a three-dimensional network.", "The Re ions lie on a symmetry axis and, by a rough count from the net moment, may have their d level partly filled. Uniform strains that split it led to no clearly lower state, but no run started from a Jahn–Teller distortion that alternates from ion to ion. So r²SCAN+rVV10 could have missed a gap that needs such a distortion, or an order of the orbitals or charges.", "Spin–orbit coupling takes the ground state's density of states at the Fermi level from 0.58 to 0.45 per eV per atom."]}, "run_times": {"this_property": ["r²SCAN+rVV10 single point with electric field gradients, 2 runs (8 atoms, spin-polarised, 800 eV cutoff): 3.1 min (2,200 k-points) and 4.0 min (1,152 k-points) on 16 vCPUs (Intel Xeon).", "r²SCAN+rVV10 single point (8 atoms, 1,024 k-points, spin-polarised): 23 s on 16 vCPUs (AMD EPYC).", "Together these used 2.0 vCPU-hours."]}}